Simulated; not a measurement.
{"formula": "Li4PbGeO6", "space_group": "C2", "property": "relaxed structure and formation energy", "method": {"name": "r²SCAN", "program": "our DFT code", "known_error": "On oxides and halides in our tests, it missed measured formation enthalpies by 0.07 eV per atom and volumes by 1% on average. Its competing phases and elements may have used any of our builds. Put on one zero, their energies agreed within 0.13 meV per atom in nine of ten, but about one magnetic run in fifty ended in another state."}, "notes": ["A learned potential took the relaxation's first steps, and DFT finished it. No distortion of lower symmetry was looked for, except any that an order of spins or orbitals brings, so the crystal may be unstable against one.", "The values with spin–orbit coupling rest on a further run, with no atom moved. All the others leave it out. In our tests on six compounds, our DFT code and VASP differed by 0.01 eV per atom on average in the coupling's effect on the formation energy.", "The hull is built from a list of measured and predicted phases of these elements, in the same method. Most of those were relaxed by a learned potential and then loosely by DFT, which in a few left the potential's cell as it was.", "Without spin–orbit coupling, which lowers free atoms of Tl, Pb, Bi and Po, the cohesive energy is too high.", "A label such as Li1 counts that element's sites, in the structure's order.", "The formation energy is relative to bcc Li, fcc Pb, diamond Ge and O₂ molecules.", "Our list of phases has no other structure of this formula, so none was compared.", "The gap in r²SCAN is typically 20 to 30% too narrow, by our tests."], "structure": {"cell": {"a": 5.214, "b": 9.195, "c": 5.137, "beta": 108.38}, "sites": [["Li", "2a", 0, 0, 0], ["Li", "2a", 0, 0.2935, 0], ["Li", "2a", 0, 0.6214, 0], ["Li", "2b", 0, 0.4724, 0.5], ["Pb", "2b", 0, 0.8069, 0.5], ["Ge", "2b", 0, 0.1384, 0.5], ["O", "4c", 0.228, 0.1393, 0.2725], ["O", "4c", 0.2191, 0.9893, 0.7319], ["O", "4c", 0.2225, 0.2836, 0.7317]], "relaxed_in": "r²SCAN", "before_relaxation": {"source": "a calculated one from the Open Quantum Materials Database", "space_group": "C2", "cell": {"a": 5.254, "b": 9.147, "c": 5.182, "beta": 109.56}, "sites": [["Li", "2a", 0, 0, 0], ["Li", "2a", 0, 0.3101, 0], ["Li", "2a", 0, 0.6334, 0], ["Li", "2b", 0, 0.4795, 0.5], ["Pb", "2b", 0, 0.8139, 0.5], ["Ge", "2b", 0, 0.1473, 0.5], ["O", "4c", 0.2241, 0.1454, 0.2722], ["O", "4c", 0.2262, 0.996, 0.7377], ["O", "4c", 0.2274, 0.2943, 0.7364]]}}, "values": {"formation_energy_eV_per_atom": -1.834, "energy_above_hull_meV_per_atom": 24, "cohesive_energy_eV_per_atom": 4.34, "band_gap_eV": 2.85, "gap_is_direct": false, "least_direct_gap_eV": 3.06, "density_g_per_cm3": 5.74, "volume_Å3_per_atom": 9.74, "magnetic_order": "none", "formation_energy_with_spin_orbit_eV_per_atom": -1.815, "band_gap_with_spin_orbit_eV": 2.85, "least_direct_gap_with_spin_orbit_eV": 3.06, "dimensions_of_bonding": 3, "is_polar": true, "nearest_neighbours_Å": {"Ge–O": 1.91, "Li–O": 1.99, "Pb–O": 2.15}, "neighbours": {"Li1 and Li2": "6 O (4 at 1.99 to 2.08 and 2 at 2.45 to 2.59 Å) [LiO₆ octahedron, uneven bonds, angles 79 to 100°]", "Li3 and Li4": "6 O at 2.06 to 2.29 Å [LiO₆ octahedron, uneven bonds, angles 77 to 108°]", "Pb": "6 O (2 at 2.15, 2 at 2.16 and 2 at 2.17 Å) [PbO₆ octahedron, angles 78 to 96°]", "Ge": "6 O (2 at 1.91, 2 at 1.92 and 2 at 1.94 Å) [GeO₆ octahedron]", "O1": "1 Ge at 1.91 Å, 4 Li at 1.99 to 2.29 Å and 1 Pb at 2.17 Å", "O2 and O3": "1 Ge at 1.92 to 1.94 Å, 4 Li (3 at 2.05 to 2.23 and 1 at 2.45 to 2.59 Å) and 1 Pb at 2.15 to 2.16 Å"}, "shortest_distances_of_other_pairs_Å": {"Li–Li": 2.7, "Li–Ge": 2.87, "Li–Pb": 3.02, "Pb–Ge": 3.03}, "lowest_mixture_of_other_formulas": [{"formula": "Li2PbO3", "space_group": "C2/c", "share_of_atoms": 0.5, "formation_energy_eV_per_atom": -1.583, "structure_is_from": "the Materials Project"}, {"formula": "Li2GeO3", "space_group": "C2/c", "share_of_atoms": 0.5, "formation_energy_eV_per_atom": -2.133, "structure_is_by_analogy": true}], "energy_above_that_mixture_meV_per_atom": 24}, "notes_on_the_results": {"notes": ["Through their 6 O, Li1 to Li3 each share edges with 8 Li, 2 Pb and 2 Ge, and corners with 2 Li (Li–O–Li 170 to 172°), 2 Pb and 2 Ge. Through its 6 O, Li4 shares edges with 6 Li, 3 Pb and 3 Ge, and corners with 6 Li (Li–O–Li 170 to 172°). Through its 6 O, Pb shares edges with 9 Li and 3 Ge, and corners with 6 Li. Through its 6 O, Ge shares edges with 9 Li and 3 Pb, and corners with 6 Li.", "The Li₂GeO₃ in the mixture lies 5 meV per atom below a measured form, which is in space group Cmc2_1 (COD 8103600).", "No moments survive from a start with parallel spins.", "The band gap is indirect, from a point near k = (0.45, 0, −0.6) to Γ. The least direct gap lies at Γ. Here k is in the reciprocal axes of the conventional cell."]}, "run_times": {"relaxation_and_ground_state": ["The learned potential PET-MAD, first guess at the structure, which DFT may not use (12 atoms): 29 s on 4 vCPUs (Intel Xeon).", "Our DFT code, r²SCAN single point, 3 runs (12 atoms): from 7 s (60 k-points) to 25 s (336 k-points) on 4 vCPUs (Intel Xeon), summing to 44 s.", "Our DFT code, r²SCAN relaxation (12 atoms, 80 k-points, 6 steps): 13 s on 4 vCPUs (Intel Xeon).", "Our DFT code, r²SCAN single point with band energies (12 atoms, 80 k-points, bands at 151 k-points): 9 s on 16 vCPUs (Intel Xeon).", "Our DFT code, r²SCAN single point with band energies (12 atoms, 80 k-points, bands at 15 k-points): 10 s on 4 vCPUs (Intel Xeon).", "Our DFT code, r²SCAN+SOC single point with band energies (12 atoms, 60 k-points, bands at 12 k-points): 8 s on 16 vCPUs (Intel Xeon).", "Together these used 11 vCPU-minutes."]}}